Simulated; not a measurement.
{"material": "amorphous W₅₆Cu₃₉P₅", "nominal_atomic_percent": {"Cu": 39.0, "P": 5.0, "W": 56.0}, "how_its_cells_were_made": "The learned potential PET-MAD-S 1.6 cooled 6 melts of about 100 atoms (starting temperature 2700 to 3100 K) at 29 to 100 K/ps, with its pressure corrected to DFT's, to 45% of their starting temperature, and then to 300 K in a few ps. VASP, in r²SCAN at one k-point, without spin, then relaxed each glass's atoms and volume at 0 K. So fast a quench leaves more disorder than a real glass has, and the composition may really crystallise or unmix.", "cell": "Number 6 of 6. One cell's values scatter about the glass's.", "atoms_in_the_cell": {"Cu": 39, "P": 5, "W": 56}, "structure": {"method": "A learned potential's quench, relaxed in r²SCAN by VASP.", "cubic_cell_side_angstrom": 11.284, "positions_angstrom": {"Cu": [[5.08, 3.68, 11.23], [11.26, 8.56, 4.64], [1.81, 1.69, 8.7], [0.29, 8.39, 7.03], [9.48, 2.91, 3.03], [3.23, 2.67, 1.6], [2.29, 8.81, 5.03], [6.08, 3.25, 3.16], [7.55, 1.04, 3.18], [9.08, 0.52, 10.21], [7.85, 9.19, 10.12], [9.26, 2.89, 10.98], [1.05, 10.84, 4.76], [7.1, 2.27, 9.94], [2.19, 8.84, 2.68], [10.48, 10.41, 6.36], [4.31, 10.26, 1.35], [9.15, 8.35, 6.67], [3.71, 2.38, 7.28], [2.81, 6.61, 2.03], [9.5, 6.8, 4.84], [8.51, 4.93, 3.76], [9.96, 5.89, 7.14], [8.64, 9.53, 1.63], [3.89, 4.51, 2.86], [4.72, 1.17, 0.22], [2.98, 4.99, 0.39], [10.69, 2.07, 9.19], [10.91, 5.01, 3.64], [4.84, 1.77, 9.29], [2.77, 1.02, 5.65], [0.88, 6.13, 8.5], [1.43, 4.41, 2.19], [9.06, 10.13, 8.29], [7.15, 0.17, 8.72], [2.33, 0.37, 1.68], [3.18, 3.63, 9.56], [5.24, 1.05, 2.46], [7.14, 2.58, 1.09]], "P": [[3.61, 2.23, 3.84], [11.02, 2.85, 1.41], [2.59, 1.88, 10.89], [1.09, 6.78, 3.52], [7.44, 4.96, 1.78]], "W": [[10.1, 7.8, 9.09], [5.42, 6.16, 1.17], [7.05, 0.01, 0.63], [6.47, 10.03, 3.24], [0.78, 1.86, 3.45], [0.43, 1.53, 6.45], [8.6, 3.75, 8.11], [0.82, 5.99, 5.77], [10.06, 3.65, 5.66], [3.29, 6.22, 4.67], [6.46, 2.24, 7.23], [5.46, 10.18, 10.15], [4.75, 8.11, 3.29], [5.59, 4.44, 8.53], [7.82, 6.57, 8.31], [0.8, 3.82, 10.73], [8.6, 7.1, 0.14], [10.27, 9.5, 11.02], [2.65, 7.42, 7.02], [6.32, 8.65, 0.89], [7.57, 10.86, 5.97], [2.91, 10.9, 10.03], [8.92, 9.41, 4.14], [0.48, 6.72, 11.17], [9.5, 0.74, 1.59], [1.91, 3.65, 5.14], [9.88, 0.87, 4.55], [10.61, 7.73, 2.15], [7.81, 7.35, 2.72], [7.36, 4.82, 10.6], [0.14, 10.82, 8.98], [3.65, 8.11, 0.07], [11.21, 10.42, 2.5], [4.72, 9.37, 5.68], [4.1, 8.73, 8.59], [5.38, 0.93, 5.11], [6.65, 8.97, 7.76], [7.0, 7.92, 5.35], [5.17, 6.53, 6.88], [7.77, 2.61, 5.1], [5.91, 7.07, 9.91], [1.39, 9.46, 0.44], [4.83, 11.17, 7.53], [0.36, 3.81, 7.7], [10.1, 5.17, 9.76], [6.01, 5.72, 4.0], [9.9, 5.12, 1.22], [2.2, 10.47, 7.37], [2.94, 4.83, 7.31], [7.41, 4.99, 6.16], [3.3, 6.28, 9.53], [3.57, 10.73, 3.81], [0.38, 0.9, 0.03], [1.46, 8.48, 9.37], [9.18, 1.31, 7.29], [4.78, 3.89, 5.48]]}}, "density": {"method": "The volume that VASP's r²SCAN gave after the learned potential's quench.", "known_error": "Against 31 measured amorphous metals it was 3% high on average, and its root-mean-square error in a change was 9%.", "g_per_cm3": 14.9}, "resistivity": {"method": "Calculated by the Kubo–Greenwood formula, in r²SCAN without spin, by our plane-wave PAW DFT code, at 500 eV on a shifted 3×3×3 mesh. The formula's delta function is broadened to a half-width of 0.1 eV at 1/e of its height. The conductivity is averaged over the axes. The structure is VASP's relaxed one, with no thermal motion, so the temperature enters only by the Fermi function. Spin–orbit coupling, localisation beyond the cell, and a real sample's impurities, voids and surfaces are left out.", "known_error": "It narrowly missed our bar on 93 measured amorphous metals with under 40% of Mn, Fe and Co. It was about 10% low on average, and the root-mean-square error of the logarithm was 26% (32% among films), against 53% for one constant. By a split made afterwards, the 71 that are based on transition metals give 21% against 28%, with 83% of clearly different pairs in the right order, where our bar is 85%. All ten that measure over 300 µΩ cm came out at 0.4 to 0.7 of that. Only one of the 93 held nitrogen, and none was a boride or phosphide of an early transition metal.", "at_300_k_microohm_cm": 170.0, "at_other_broadenings_microohm_cm": {"0.05 eV": 177.0, "0.2 eV": 168.0, "0.4 eV": 159.0}, "notes_on_the_results": {"cautions": ["Among the checked alloys that were calculated at 100 to 200 µΩ cm, one constant did as well as this method (22%), so a small difference from another such alloy may not be real."]}}, "density_of_states": {"method": "Our sums over the same levels, in r²SCAN without spin, by our plane-wave PAW DFT code, each broadened by exp(−x²/s²) with s = 0.15 eV, and counting both spins.", "known_error": "It wasn't checked against measurements. A measured Sommerfeld coefficient is larger than the bare one, by the electrons' coupling to vibrations and spins.", "at_the_fermi_level_per_ev_and_atom": 0.52}, "run_times": ["r²SCAN ground state and Kubo–Greenwood sums in our DFT code (100 atoms): 314 s on 16 vCPUs (AMD EPYC)."]}